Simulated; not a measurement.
{"formula": "ZrCrAs2", "space_group": "P-3m1", "property": "Bader charges", "method": {"name": "r²SCAN, with Bader's analysis of the density", "program": "our DFT code", "known_error": "In our tests on over 100 crystals, our DFT code's and VASP's mean charges of an element differed by 0.01 e in the median, and by about 0.3 e at most, in perchlorates, where our DFT code's match a calculation with all the electrons."}, "notes": ["A Bader charge is not an oxidation state: in a salt it's usually smaller, and in an alloy it also counts how the atoms share the space.", "Our own script averages the atoms' charges, and gives any maximum of the density on a bond between two like atoms of a non-metal or metalloid to those atoms.", "Electrons between the atoms, as in an electride, count as an atom's unless the density has a maximum there.", "The remaining notes are on the crystal's structure and ground state.", "r²SCAN puts the magnetic metals Cr, Fe and Co too low in energy beside many of their compounds, so one that has been made can seem unstable, most of all where that element is among its competing phases.", "r²SCAN can give a metal moments that are too large, or that the real one lacks, and can choose the wrong order."], "structure": {"cell": {"a": 3.721, "c": 6.263}, "sites": [["Zr", "1a", 0, 0, 0], ["Cr", "1b", 0, 0, 0.5], ["As", "2d", "1/3", "2/3", 0.2752]], "relaxed_in": "r²SCAN", "starting_structure": "a calculated one, made by putting other elements into a structure from the Materials Project or the Crystallography Open Database and relaxing it with the learned potential PET-OMat"}, "values": {"mean_charges_e": {"Zr": 1.64, "Cr": 0.98, "As": -1.31}, "mean_basin_volumes_Å3": {"Zr": 14.6, "Cr": 11.3, "As": 24.6}}, "ground_state": {"method": "r²SCAN", "program": "our DFT code", "energy_above_hull_meV_per_atom": 15, "magnetic_order": "antiferromagnetic"}, "run_times": {"this_property": ["Our DFT code, r²SCAN single point with Bader charges (8 atoms, 1,800 k-points, spin-polarised): 32 s on 16 vCPUs (AMD EPYC)."]}}